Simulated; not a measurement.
{"formula": "Mn4Nb2O9", "space_group": "P-3c1", "property": "Bader charges", "method": {"name": "r²SCAN+U (U = 1.7 eV on Mn), with Bader's analysis of the density", "program": "our DFT code", "known_error": "In our tests on over 100 crystals, our DFT code's and VASP's mean charges of an element differed by 0.01 e in the median, and by about 0.3 e at most, in perchlorates, where our DFT code's match a calculation with all the electrons."}, "notes": ["Sites are numbered by element in the order of the structure's list, and are given only where an element's atoms differ by 0.05 e or more.", "A Bader charge is not an oxidation state: in a salt it's usually smaller, and in an alloy it also counts how the atoms share the space.", "Our own script averages the atoms' charges, and gives any maximum of the density on a bond between two like atoms of a non-metal or metalloid to those atoms.", "The remaining notes are on the crystal's structure and ground state.", "In our tests on oxides of divalent Mn or Ni, the gap in r²SCAN with a U was mostly too narrow, by up to 1.8 eV.", "r²SCAN+U can choose the wrong magnetic order, or give one to a crystal that really has none."], "structure": {"cell": {"a": 5.321, "c": 14.316}, "sites": [["Mn", "4d", "1/3", "2/3", 0.0182], ["Mn", "4d", "1/3", "2/3", 0.3022], ["Nb", "4c", 0, 0, 0.1423], ["O", "6f", 0.2782, 0, 0.25], ["O", "12g", 0.0271, 0.336, 0.9142]], "relaxed_in": "r²SCAN+U (U = 1.7 eV on Mn)", "starting_structure": "a measured one from the Crystallography Open Database"}, "values": {"mean_charges_e": {"Mn": 1.56, "Nb": 2.81, "O": -1.32}, "charges_of_unlike_sites_e": {"O1": -1.36, "O2": -1.3}, "mean_basin_volumes_Å3": {"Mn": 10.0, "Nb": 9.3, "O": 13.0}}, "ground_state": {"method": "r²SCAN+U", "program": "our DFT code", "energy_above_hull_meV_per_atom": 0, "magnetic_order": "antiferromagnetic"}, "run_times": {"this_property": ["Our DFT code, r²SCAN+U single point with Bader charges (30 atoms, 144 k-points, spin-polarised): 65 s on 16 vCPUs (AMD EPYC)."]}}